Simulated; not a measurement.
{"formula": "ScMgCo4", "space_group": "F-43m", "property": "optical response and colour of a metal", "method": {"name": "r²SCAN", "program": "dft", "known_error": "In our tests on 21 metals, its reflectance near 633 nm missed the measured one by 4 percentage points in the median, but by 19 to 28 in copper, TiN and AuAl₂, and in an earlier test by 38 in VN."}, "notes": ["The spectrum is that of independent particles, without local fields or spin–orbit coupling. The free electrons' damping isn't calculated, but taken as 0.1 eV. The transitions between bands are smeared by 0.1 eV, and their lifetimes, which would smooth peaks and dips, are left out.", "A reflectance is a flat surface's at normal incidence, and the colour is that of its mirror reflection in daylight. They and ε are means over polarisations. The film is free-standing and has that mean ε, and the sunlight is AM1.5G. The sphere is far smaller than the wavelength, and a value for a range is a mean over photon energy.", "These are the figures of the magnetic order that is given, and can change much with that order. The plasma energy and colour can be far off if the moments are false.", "The lowest plasmon is taken as the first energy at which ε₁ rises through zero with an ε₂ under 2, or under 5 if that zero is sharp. The strongest peak of energy loss can lie far higher. Over 8 eV ε₁ often grazes zero, so the plasmon can be many eV wide, and another zero could have counted. Its energy hasn't been tested against measurement.", "The remaining notes are on the crystal's structure and ground state.", "r²SCAN can give a metal moments that are too large, or that the real one lacks, and can choose the wrong order."], "values": {"unscreened_plasma_energy_of_free_electrons_eV": 4.55, "lowest_plasmon_eV": 12.74, "interband_onset_eV": null, "reflectance_percent": {"450 nm": 57, "550 nm": 59, "633 nm": 68, "650 nm": 68}, "permittivity_at_633_nm": {"ε1": -12, "ε2": 20}, "interband_ε2": {"0.5 eV": 52, "0.75 eV": 69, "1 eV": 57, "1.25 eV": 41, "1.5 eV": 27, "2 eV": 18, "3 eV": 12, "5 eV": 6.7}, "plasmonic_quality_−ε1/ε2_at_633_nm": 0.63, "colour_CIELAB": {"L*": 82, "a*": 5, "b*": 3, "C*": 6}, "sunlight_absorbed_by_an_opaque_piece_percent": 34, "daylight_through_a_10_nm_film_percent": 26, "absorption_of_a_small_sphere_in_water_um2_per_um3": {"400 to 700 nm": 17, "700 to 1350 nm": 3.8}, "mean_interband_ε2_from_800_to_2500_nm": 51}, "structure": {"cell": {"a": 6.86}, "sites": [["Sc", "4a", 0, 0, 0], ["Mg", "4c", 0.25, 0.25, 0.25], ["Co", "16e", 0.6252, 0.6252, 0.6252]], "relaxed_in": "r²SCAN", "starting_structure": "a calculated one from the Open Quantum Materials Database"}, "ground_state": {"method": "r²SCAN", "program": "dft", "energy_above_hull_meV_per_atom": 0, "magnetic_order": "ferromagnetic"}, "notes_on_the_results": {"notes": ["The mean ε₁ first rises through zero at 8.67 eV, but with an ε₂ of 2.2 that is too damped to count as a plasmon. With such a loss a zero counts only if its width is under a fifth of its energy, and this one's width is 3.63 eV. The lowest zero that is sharp, or has little loss, is the plasmon at 12.74 eV.", "Up to 8 eV, the mean ε₂ of the transitions between bands has a local peak of 69 at 0.8 eV. It is already over 1 at 0.3 eV, the lowest energy that is looked at, so no onset is given. A clear window, in which it stays under 1 just above the plasmon, is looked for only where the plasmon lies under 5 eV.", "The absorption of a small sphere of it in water has no strong, clear peak between 0.5 and 5 eV, but rises to 79 μm² per μm³ by 5 eV. The sphere's plasmon needs ε₁ near −3.5 and a small ε₂."]}, "run_times": {"this_property": ["r²SCAN single point with independent-particle optics (6 atoms, 10×10×10 k-mesh, 51 empty bands, k·p interpolation between the k-points, spin-polarised): 4.7 min on 4 vCPUs (AMD EPYC)."]}}